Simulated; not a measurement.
{"formula": "BaBiAlO4", "space_group": "P2_1/m", "property": "refractive index and optical absorption", "method": {"name": "r²SCAN by independent particles, moved to HSE06's gap, without excitons, local fields, phonons or spin–orbit coupling", "program": "dft", "known_error": "In our tests on 54 crystals with direct gaps over 1.2 eV, it missed the refractive index measured below the gap by 3% on average, while Abbe numbers were about a quarter too high, and absorption near the edge was often only half the measured."}, "notes": ["If p, d or f levels of Bi form a band edge, spin–orbit coupling mixes them, which can brighten a weak or forbidden transition, though not one that parity forbids, and can shrink the spread between polarisations.", "Coordinates of k are in the reciprocal axes of the conventional cell.", "The remaining notes are on the crystal's structure and ground state.", "With spin–orbit coupling a gap in r²SCAN is usually too narrow, so it needn't be nearer the real one than the gap without."], "caution": "Some of these results are doubtful; see the notes after them.", "structure": {"cell": {"a": 6.284, "b": 5.793, "c": 7.434, "beta": 114.85}, "sites": [["Ba", "2e", 0.2033, 0.25, 0.4664], ["Bi", "2e", 0.3012, 0.25, 0.0318], ["Al", "2e", 0.7785, 0.25, 0.799], ["O", "2e", 0.952, 0.25, 0.6673], ["O", "2e", 0.9771, 0.25, 0.0538], ["O", "4f", 0.4129, 0.5097, 0.2548]], "relaxed_in": "r²SCAN", "starting_structure": "a calculated one from the Alexandria database"}, "values": {"refractive_index_at_long_wavelengths": 1.9, "electronic_permittivity": 3.61, "refractive_index_at_589_nm": 1.95, "refractive_index_at_589_nm_by_polarisation": {"along b": 1.93, "at 29° from a": 1.94, "at 54° from c": 1.98}, "birefringence_at_long_wavelengths": 0.047, "birefringence_at_589_nm": 0.053, "abbe_number": 27, "onset_of_direct_absorption_at_1_per_μm_eV": 4.15, "onset_above_band_gap_eV": 0.02, "onset_of_direct_absorption_at_10_per_μm_eV": 4.91, "direct_absorption_at_589_nm_per_μm": 0, "efficiency_of_an_ideal_solar_cell_0.5_μm_thick_by_direct_absorption_percent": 0.0}, "ground_state": {"method": "r²SCAN", "program": "dft", "energy_above_hull_meV_per_atom": 86, "magnetic_order": "none"}, "notes_on_the_results": {"notes": ["Every transition is moved up by 0.76 eV, which makes the least direct gap 4.15 eV, as in HSE06. That is also its band gap, to within 0.02 eV.", "The transition across r²SCAN's least direct gap, at a point near k = (0.5, 0.34, −0.47), is weak: its Kane energy 2|p|²/m is 0.31 eV, as a mean over polarisations. The first transition at that point whose mean Kane energy is 1 eV or more lies 2.37 eV higher.", "Some polarisation reaches 1 per μm at 4.15 eV, and at 4.73 eV all of them do, a spread of 0.58 eV. The first polarisation lies at 6° from a and the last at 9° from c, 63° apart.", "Up to 11 eV, the mean ε₂, smoothed by 0.1 eV, has a peak of 4.7 at 7.9 eV.", "Spin–orbit coupling, which is left out, narrows the least direct gap by 0.16 eV, and may move the onsets by as much.", "The onsets share the error of HSE06's gap. In our tests on crystals other than halides to which it gave 4 to 6 eV, HSE06 missed 14 measured band gaps by 0.4 eV on average, nearly always too narrow, and 28 edges of absorption by as much, either way.", "The remaining notes are on the crystal's structure and ground state.", "Without spin–orbit coupling, a wide gap in r²SCAN of an oxide of Bi is typically within about 10% of the measured edge of absorption."]}, "run_times": {"this_property": ["HSE06 single point with band energies (14 atoms, 24 k-points, bands at 8 k-points): 10 s on 16 vCPUs (AMD EPYC).", "r²SCAN single point with independent-particle optics (14 atoms, 72 k-points, 36-point k-mesh for the optics, 112 bands, k·p interpolation between the k-points): 41 s on 4 vCPUs (AMD EPYC).", "r²SCAN single point with independent-particle optics (14 atoms, 72 k-points, 1 k-point for the optics, 35 empty bands): 18 s on 4 vCPUs (AMD EPYC).", "Together these used 6.6 vCPU-minutes."]}}